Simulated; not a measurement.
{"subject": "A step of wet etching: the Si–O bond of SiF–O at a corner of the cube Si₈O₁₂, whose other corners bear H, attacked in water by water, with 3 further water molecules", "context": "The cluster is a free molecule that stands for one site of SiO₂, with no lattice to hold it. The etchant is met in rinses and every aqueous bath. Clusters and etchants are crossed systematically, so this needn't be a workable etch, and one step's rate isn't a film's etch rate.", "cluster_smiles": "F[Si:1]12O[SiH]3O[SiH]4O[SiH]5O[SiH](O3)O[SiH](O[SiH](O5)O[SiH](O4)O1)[O:2]2", "etchant_smiles": "[OH2:3]", "numbered_atoms": "1 is the centre, 2 leaves it, and 3 or an atom like it attacks. Protons on N, O, S and halogens are free to move, so the names are of the starting forms.", "total_charge": 0, "method": {"search": "A learned potential (OrbMol-v2), with a correction for the solvent that we fitted to DFT, searched at random for the complexes, intermediates and saddles, with protons passing directly or by way of the other molecules. It kept only paths on which the named etchant breaks the named bond, though a water may bind the centre too, and which leave the cluster's other bonds whole. So an attack by another of the molecules, on another bond or on a capping group may be faster. Most of that search ran on a quicker network that we taught to copy the potential, which then refined the lowest. All structures are closed shells, so no path by way of radicals, or of the solid's own electrons and holes, was searched.", "structures_and_vibrations": "B3LYP-D4 in PySCF, in a C-PCM continuum of water with SMD's radii (but at least 2 Å for metals), then converged the lowest candidates, followed each saddle downhill to both its ends by relaxations in short steps, and gave the vibrations, by differences of its forces. Its basis is def2-SVP on H to F, and def2-TZVP on heavier atoms without the main groups' f functions, with diffuse functions on N, chalcogens and halogens. Every structure, vibration and energy here is from DFT or beyond. ", "energies": "Final energies are single points by PySCF, in the def2-TZVPD basis with density fitting, in SMD's continuum of water at 25 °C, with SMD18's radii for Br and I and at least 2 Å for each metal. Elements past Kr have def2's scalar-relativistic core potentials, and there is no other relativity, no spin–orbit coupling and no counterpoise correction. The second continuum is C-PCM, with 1.2 times the van der Waals radii (1.32 Å for H, and at least 2.4 Å for metals) and no surface tensions. The values in a vacuum are on the same structures. There most ions with two or more negative charges don't bind their last electrons, which only the basis holds in.", "charges_and_bond_orders": "Charges, Wiberg's bond orders (both in intrinsic atomic orbitals) and frontier levels are ωB97M-V's in SMD. Atoms are numbered by their lines in that point's own structure, and angles are in degrees.", "free_energies": "A free energy adds to each method's energy the zero-point and thermal terms of a rigid rotor and harmonic oscillator, with Grimme's free-rotor entropy for soft modes, at 1 mol/L. Each state is the lowest arrangement that was found for it, with no symmetry number or entropy of conformers, so values are for one bond. Changes of conformer and of hydrogen bonds, the moves of protons away from an intermediate's centre or within the reactants' and products' complexes, and a metal's uptake of water are all taken to be fast.", "barriers_and_rates": "The barrier is the largest rise in free energy along the path, from the separate reactants, their complex, or any intermediate that is reached before that rise's top. B3LYP-D4, with estimated thermal terms, judges which minima off the path are so reached. But where such a minimum seemed deep enough to raise the barrier, and its way in lay within about 30 kJ/mol of that top, ωB97M-V at 25 °C settles it for all methods. Every method's barrier is along the path that is lowest by ωB97M-V, which needn't be its own lowest. Rates are Eyring's, with no tunnelling or recrossing. The continuum is that of pure water at 25 °C at every temperature, which is a rough stand-in for a hot or concentrated bath, and its own entropy is counted in the energy. Bringing molecules together costs a gas's entropy here, so a barrier from the separate reactants probably grows too fast with temperature, by roughly 15 kJ/mol in 100 K, and these rates give no reliable activation energy."}, "known_errors": "These calculations missed their check against measurements, in every method. On 31 measured rates of molecules in water, ωB97M-V's barriers are 13 kJ/mol (17%) off on average, which is over a hundredfold in rate. It orders 49 of 53 clearly different pairs of molecules' rates rightly, but its differences are about as far off as the measured ones are large. Against 19 etch rates of Si, Ge and their compounds, each taken as one site's barrier, it's 27 kJ/mol (30%) off, and orders only 16 of 21 clear pairs rightly, so it doesn't predict selectivities. Its 22 activation energies are 30 kJ/mol (51%) too low on average. No molecule tested an oxidation, fluoride's attack on Si, or any bond of Si or Ge but Si–O, and nothing tested HfO₂, ZrO₂, a low-k film or any III–V compound but AlN. For Si–O bonds, ωB97M-V's barriers are 13 kJ/mol (19%) too high on average for four methylsiloxanes with H₃O⁺ and OH⁻, but 30 (30%) too low against six etch rates of silica. In our own tests, three new searches in place of the one, with an earlier and less thorough way of following them up, moved 102 barriers by 4 kJ/mol (6%) on average, 13 of them by over 10, and by at most 26. Converging and vibrating the structures again in a triple-zeta basis on every atom moved 21 smaller cases' barriers by 1.2 kJ/mol (1.4%) on average, and by at most 4. The forces leave out the grid's response. Adding it, on a finer grid, moved 34 structures' free energies by 0.3 kJ/mol on average (0.4% of a typical barrier), and by at most 3.", "separate_reactants": {"about": "The zero of every level is the cluster alone at 1 mol/L, and the etchant together with its waters at 13.8 mol/L, which is pure water's 55.3 shared among such clusters, each in the continuum.", "cluster": {"centre": "Si2", "centre's_charge": 2.03, "centre's_neighbours": [{"atoms": "Si2–O21", "group": "O(Si), which leaves", "length_ang": 1.613, "bond_order": 0.74, "charge": -1.01, "hydrogen_bonds_accepted": 0}, {"atoms": "Si2–F1", "group": "F", "length_ang": 1.592, "bond_order": 0.66, "charge": -0.57, "hydrogen_bonds_accepted": 0, "angle_from_the_leaving_atom": 108}, {"atoms": "Si2–O3", "group": "O(Si)", "length_ang": 1.613, "bond_order": 0.74, "charge": -1.01, "hydrogen_bonds_accepted": 0, "angle_from_the_leaving_atom": 111}, {"atoms": "Si2–O20", "group": "O(Si)", "length_ang": 1.613, "bond_order": 0.74, "charge": -1.01, "hydrogen_bonds_accepted": 0, "angle_from_the_leaving_atom": 111}], "highest_filled_eV": -11.425, "lowest_empty_eV": 0.795}, "etchant_with_its_waters": {"molecules": "4 H₂O", "highest_filled_eV": -11.552}}, "mechanism": "associative: the centre takes a new group, and the bond breaks afterwards", "lowest_path_found": [{"point": "the reactants' complex", "molecules": "Si₈H₇O₁₂F + 4 H₂O", "free_energy_at_25_C_kJ_per_mol": {"ωB97M-V": 22.6, "PBE0-D3(BJ)": 22.0, "r²SCAN-D4": 20.3, "LC-ωPBE-D3(BJ)": 22.5, "ωB97M-V in C-PCM": 28.3}, "energy_without_thermal_terms_by_ωB97M-V_kJ_per_mol": -25.1, "centre": "Si2", "centre's_charge": 2.01, "centre's_neighbours": [{"atoms": "Si2–O21", "group": "O(Si), which leaves", "length_ang": 1.615, "bond_order": 0.73, "charge": -1.0, "hydrogen_bonds_accepted": 0}, {"atoms": "Si2–F1", "group": "F", "length_ang": 1.592, "bond_order": 0.65, "charge": -0.56, "hydrogen_bonds_accepted": 0, "angle_from_the_leaving_atom": 108}, {"atoms": "Si2–O3", "group": "O(Si)", "length_ang": 1.613, "bond_order": 0.74, "charge": -1.01, "hydrogen_bonds_accepted": 0, "angle_from_the_leaving_atom": 111}, {"atoms": "Si2–O20", "group": "O(Si)", "length_ang": 1.611, "bond_order": 0.74, "charge": -1.01, "hydrogen_bonds_accepted": 0, "angle_from_the_leaving_atom": 111}]}, {"point": "saddle 1", "what": "Between the two ends of its descents, Si2–O22 forms.", "unstable_mode_per_cm": "126i", "that_mode_mostly_changes": ["Si2–O22"], "free_energy_at_25_C_kJ_per_mol": {"ωB97M-V": 48.8, "PBE0-D3(BJ)": 54.6, "r²SCAN-D4": 50.1, "LC-ωPBE-D3(BJ)": 51.7, "ωB97M-V in C-PCM": 53.3}, "energy_without_thermal_terms_by_ωB97M-V_kJ_per_mol": -5.0, "note": "By ωB97M-V, with the thermal terms, it lies under a neighbouring minimum, and so is no barrier from that side.", "centre": "Si2", "centre's_charge": 1.97, "centre's_neighbours": [{"atoms": "Si2–O21", "group": "O(Si), which leaves", "length_ang": 1.628, "bond_order": 0.7, "charge": -1.01, "hydrogen_bonds_accepted": 0}, {"atoms": "Si2–F1", "group": "F", "length_ang": 1.608, "bond_order": 0.63, "charge": -0.58, "hydrogen_bonds_accepted": 0, "angle_from_the_leaving_atom": 118}, {"atoms": "Si2–O3", "group": "O(Si)", "length_ang": 1.627, "bond_order": 0.7, "charge": -1.01, "hydrogen_bonds_accepted": 0, "angle_from_the_leaving_atom": 119}, {"atoms": "Si2–O20", "group": "O(Si)", "length_ang": 1.666, "bond_order": 0.65, "charge": -1.01, "hydrogen_bonds_accepted": 0, "angle_from_the_leaving_atom": 101}, {"atoms": "Si2–O22", "group": "OH₂", "length_ang": 2.244, "bond_order": 0.24, "charge": -0.74, "hydrogen_bonds_accepted": 0, "angle_from_the_leaving_atom": 80}]}, {"point": "intermediate 1", "what": "an adduct", "molecules": "Si₈H₉O₁₃F + 3 H₂O", "free_energy_at_25_C_kJ_per_mol": {"ωB97M-V": 48.9, "PBE0-D3(BJ)": 51.2, "r²SCAN-D4": 47.1, "LC-ωPBE-D3(BJ)": 48.7, "ωB97M-V in C-PCM": 53.9}, "energy_without_thermal_terms_by_ωB97M-V_kJ_per_mol": -5.9, "centre": "Si2", "centre's_charge": 1.95, "centre's_neighbours": [{"atoms": "Si2–O21", "group": "O(Si), which leaves", "length_ang": 1.692, "bond_order": 0.61, "charge": -1.01, "hydrogen_bonds_accepted": 0}, {"atoms": "Si2–F1", "group": "F", "length_ang": 1.626, "bond_order": 0.61, "charge": -0.59, "hydrogen_bonds_accepted": 0, "angle_from_the_leaving_atom": 92}, {"atoms": "Si2–O3", "group": "O(Si)", "length_ang": 1.648, "bond_order": 0.67, "charge": -1.01, "hydrogen_bonds_accepted": 0, "angle_from_the_leaving_atom": 97}, {"atoms": "Si2–O20", "group": "O(Si)", "length_ang": 1.642, "bond_order": 0.68, "charge": -1.01, "hydrogen_bonds_accepted": 0, "angle_from_the_leaving_atom": 98}, {"atoms": "Si2–O24", "group": "OH₂", "length_ang": 1.973, "bond_order": 0.37, "charge": -0.71, "hydrogen_bonds_accepted": 0, "angle_from_the_leaving_atom": 173}]}, {"point": "saddle 2", "what": "Between the two ends of its descents, Si2–O21 breaks, H37 moves from O24 to O21 and H39 moves from O25 to O24.", "unstable_mode_per_cm": "521i", "that_mode_mostly_changes": ["O21–H37", "O24–H37"], "free_energy_at_25_C_kJ_per_mol": {"ωB97M-V": 65.2, "PBE0-D3(BJ)": 67.5, "r²SCAN-D4": 58.6, "LC-ωPBE-D3(BJ)": 63.2, "ωB97M-V in C-PCM": 70.4}, "energy_without_thermal_terms_by_ωB97M-V_kJ_per_mol": 31.1, "centre": "Si2", "centre's_charge": 1.92, "centre's_neighbours": [{"atoms": "Si2–O21", "group": "O(Si), which leaves", "length_ang": 1.932, "bond_order": 0.38, "charge": -0.92, "hydrogen_bonds_accepted": 1}, {"atoms": "Si2–F1", "group": "F", "length_ang": 1.704, "bond_order": 0.51, "charge": -0.64, "hydrogen_bonds_accepted": 0, "angle_from_the_leaving_atom": 179}, {"atoms": "Si2–O3", "group": "O(Si)", "length_ang": 1.651, "bond_order": 0.66, "charge": -1.01, "hydrogen_bonds_accepted": 0, "angle_from_the_leaving_atom": 88}, {"atoms": "Si2–O20", "group": "O(Si)", "length_ang": 1.652, "bond_order": 0.66, "charge": -1.01, "hydrogen_bonds_accepted": 0, "angle_from_the_leaving_atom": 88}, {"atoms": "Si2–O25", "group": "OH", "length_ang": 1.647, "bond_order": 0.76, "charge": -0.91, "hydrogen_bonds_accepted": 0, "angle_from_the_leaving_atom": 86}], "other_changing_bonds": [{"atoms": "O21–H37", "length_ang": 1.215, "bond_order": 0.4}, {"atoms": "O24–H37", "length_ang": 1.2, "bond_order": 0.42}], "other_imaginary_modes_counted_as_real_per_cm": ["32i"]}, {"point": "the products' complex", "molecules": "Si₈H₉O₁₃F + 3 H₂O", "free_energy_at_25_C_kJ_per_mol": {"ωB97M-V": 16.7, "PBE0-D3(BJ)": 10.3, "r²SCAN-D4": 7.3, "LC-ωPBE-D3(BJ)": 15.3, "ωB97M-V in C-PCM": 18.9}, "energy_without_thermal_terms_by_ωB97M-V_kJ_per_mol": -29.8, "centre": "Si2", "centre's_charge": 2.01, "centre's_neighbours": [{"atoms": "Si2–O21", "group": "OH(Si), which leaves", "length_ang": 4.098, "bond_order": 0, "charge": -0.91, "hydrogen_bonds_accepted": 1}, {"atoms": "Si2–F1", "group": "F", "length_ang": 1.61, "bond_order": 0.63, "charge": -0.58, "hydrogen_bonds_accepted": 0}, {"atoms": "Si2–O3", "group": "O(Si)", "length_ang": 1.615, "bond_order": 0.73, "charge": -1.01, "hydrogen_bonds_accepted": 0}, {"atoms": "Si2–O20", "group": "O(Si)", "length_ang": 1.615, "bond_order": 0.73, "charge": -1.01, "hydrogen_bonds_accepted": 0}, {"atoms": "Si2–O22", "group": "OH", "length_ang": 1.606, "bond_order": 0.81, "charge": -0.91, "hydrogen_bonds_accepted": 1}]}], "barrier": {"at_25_C_kJ_per_mol": {"ωB97M-V": 65.2, "PBE0-D3(BJ)": 67.5, "r²SCAN-D4": 58.6, "LC-ωPBE-D3(BJ)": 63.2, "ωB97M-V in C-PCM": 70.4}, "range_over_the_methods_kJ_per_mol": 11.8, "that_range_as_percent_of_ωB97M-V's_barrier": 18, "by_ωB97M-V_it_runs": "from the separate reactants to saddle 2", "its_parts_by_ωB97M-V_kJ_per_mol": {"energy_in_a_vacuum": 72.5, "the_continuum": -41.5, "zero_point_energy": -7.1, "thermal_enthalpy": 3.1, "minus_T_times_entropy": 38.2}, "the_same_rise_by_the_structures'_B3LYP-D4_kJ_per_mol": 66.8}, "rates": [{"celsius": 25, "barrier_by_ωB97M-V_kJ_per_mol": 65.2, "log10_of_the_rate_per_second_in_pure_water": {"ωB97M-V": 1.4, "PBE0-D3(BJ)": 1.0, "r²SCAN-D4": 2.5, "LC-ωPBE-D3(BJ)": 1.7, "ωB97M-V in C-PCM": 0.5}}, {"celsius": 80, "barrier_by_ωB97M-V_kJ_per_mol": 73.5, "log10_of_the_rate_per_second_in_pure_water": {"ωB97M-V": 2.0, "PBE0-D3(BJ)": 1.7, "r²SCAN-D4": 3.0, "LC-ωPBE-D3(BJ)": 2.3, "ωB97M-V in C-PCM": 1.2}}, {"celsius": 160, "barrier_by_ωB97M-V_kJ_per_mol": 85.6, "log10_of_the_rate_per_second_in_pure_water": {"ωB97M-V": 2.6, "PBE0-D3(BJ)": 2.4, "r²SCAN-D4": 3.4, "LC-ωPBE-D3(BJ)": 2.9, "ωB97M-V in C-PCM": 2.0}}], "another_path": {"mechanism": "associative: the centre takes a new group, and the bond breaks afterwards", "points": ["the reactants' complex", "saddle 1", "intermediate 1", {"point": "saddle 3", "what": "Between the two ends of its descents, H33 moves from O25 to O22 and H36 moves from O22 to O23.", "unstable_mode_per_cm": "280i", "that_mode_mostly_changes": ["O22–H36", "O23–H36"], "free_energy_at_25_C_kJ_per_mol": {"ωB97M-V": 65.3, "PBE0-D3(BJ)": 64.5, "r²SCAN-D4": 54.8, "LC-ωPBE-D3(BJ)": 62.7, "ωB97M-V in C-PCM": 79.9}, "energy_without_thermal_terms_by_ωB97M-V_kJ_per_mol": 20.4, "centre": "Si2", "centre's_charge": 1.91, "centre's_neighbours": [{"atoms": "Si2–O21", "group": "O(Si), which leaves", "length_ang": 1.738, "bond_order": 0.56, "charge": -1.02, "hydrogen_bonds_accepted": 0}, {"atoms": "Si2–F1", "group": "F", "length_ang": 1.801, "bond_order": 0.41, "charge": -0.6, "hydrogen_bonds_accepted": 1, "angle_from_the_leaving_atom": 178}, {"atoms": "Si2–O3", "group": "O(Si)", "length_ang": 1.662, "bond_order": 0.66, "charge": -1.01, "hydrogen_bonds_accepted": 0, "angle_from_the_leaving_atom": 93}, {"atoms": "Si2–O20", "group": "O(Si)", "length_ang": 1.662, "bond_order": 0.65, "charge": -1.01, "hydrogen_bonds_accepted": 0, "angle_from_the_leaving_atom": 94}, {"atoms": "Si2–O25", "group": "OH", "length_ang": 1.671, "bond_order": 0.71, "charge": -0.87, "hydrogen_bonds_accepted": 1, "angle_from_the_leaving_atom": 92}], "other_changing_bonds": [{"atoms": "O22–H36", "length_ang": 1.278, "bond_order": 0.36}, {"atoms": "O23–H36", "length_ang": 1.151, "bond_order": 0.47}, {"atoms": "O25–H33", "length_ang": 1.632, "bond_order": 0.14}]}, {"point": "intermediate 2", "what": "an adduct", "molecules": "Si₈H₈O₁₃F⁻ + H₃O⁺ + 2 H₂O", "free_energy_at_25_C_kJ_per_mol": {"ωB97M-V": 62.8, "PBE0-D3(BJ)": 61.4, "r²SCAN-D4": 53.6, "LC-ωPBE-D3(BJ)": 57.9, "ωB97M-V in C-PCM": 74.1}, "energy_without_thermal_terms_by_ωB97M-V_kJ_per_mol": 5.8, "centre": "Si2", "centre's_charge": 1.92, "centre's_neighbours": [{"atoms": "Si2–O21", "group": "O(Si), which leaves", "length_ang": 1.662, "bond_order": 0.66, "charge": -1.0, "hydrogen_bonds_accepted": 0}, {"atoms": "Si2–F1", "group": "F", "length_ang": 1.727, "bond_order": 0.49, "charge": -0.66, "hydrogen_bonds_accepted": 0, "angle_from_the_leaving_atom": 90}, {"atoms": "Si2–O3", "group": "O(Si)", "length_ang": 1.73, "bond_order": 0.55, "charge": -1.02, "hydrogen_bonds_accepted": 0, "angle_from_the_leaving_atom": 94}, {"atoms": "Si2–O20", "group": "O(Si)", "length_ang": 1.686, "bond_order": 0.62, "charge": -1.0, "hydrogen_bonds_accepted": 1, "angle_from_the_leaving_atom": 119}, {"atoms": "Si2–O25", "group": "OH", "length_ang": 1.697, "bond_order": 0.65, "charge": -0.82, "hydrogen_bonds_accepted": 1, "angle_from_the_leaving_atom": 121}]}, {"point": "saddle 4", "what": "Between the two ends of its descents, Si2–O21 breaks and H39 moves from O24 to O21.", "unstable_mode_per_cm": "635i", "that_mode_mostly_changes": ["O24–H39", "O21–H39"], "free_energy_at_25_C_kJ_per_mol": {"ωB97M-V": 65.9, "PBE0-D3(BJ)": 65.5, "r²SCAN-D4": 57.8, "LC-ωPBE-D3(BJ)": 63.7, "ωB97M-V in C-PCM": 73.5}, "energy_without_thermal_terms_by_ωB97M-V_kJ_per_mol": 18.1, "centre": "Si2", "centre's_charge": 1.94, "centre's_neighbours": [{"atoms": "Si2–O21", "group": "OH(Si), which leaves", "length_ang": 2.045, "bond_order": 0.32, "charge": -0.92, "hydrogen_bonds_accepted": 0}, {"atoms": "Si2–F1", "group": "F", "length_ang": 1.672, "bond_order": 0.54, "charge": -0.63, "hydrogen_bonds_accepted": 0, "angle_from_the_leaving_atom": 176}, {"atoms": "Si2–O3", "group": "O(Si)", "length_ang": 1.633, "bond_order": 0.69, "charge": -1.01, "hydrogen_bonds_accepted": 0, "angle_from_the_leaving_atom": 87}, {"atoms": "Si2–O20", "group": "O(Si)", "length_ang": 1.645, "bond_order": 0.68, "charge": -1.01, "hydrogen_bonds_accepted": 0, "angle_from_the_leaving_atom": 86}, {"atoms": "Si2–O25", "group": "OH", "length_ang": 1.653, "bond_order": 0.74, "charge": -0.88, "hydrogen_bonds_accepted": 1, "angle_from_the_leaving_atom": 85}], "other_changing_bonds": [{"atoms": "O21–H39", "length_ang": 1.189, "bond_order": 0.43}, {"atoms": "O24–H39", "length_ang": 1.238, "bond_order": 0.4}]}, "the products' complex"], "barrier_at_25_C_kJ_per_mol": {"ωB97M-V": 65.9, "PBE0-D3(BJ)": 65.5, "r²SCAN-D4": 57.8, "LC-ωPBE-D3(BJ)": 63.7, "ωB97M-V in C-PCM": 79.9}}, "net_reaction": {"about": "That bond's reaction with the neutral reagent, between separate molecules in the continuum with no explicit water, each at 1 mol/L but for water, which is pure. Against eight measured equilibria, ωB97M-V's net reactions are 28 kJ/mol (109%) too favourable for the four in which HF replaces a borate's OH, and 6 (47%) off on average for the rest.", "smiles": "F[Si]12O[SiH]3O[SiH]4O[SiH]5O[SiH](O3)O[SiH](O[SiH](O5)O[SiH](O4)O1)O2 + O >> O[SiH]1O[SiH]2O[SiH]3O[SiH](O1)O[SiH]1O[SiH](O3)O[SiH](O2)O[Si](O)(F)O1", "free_energy_at_25_C_kJ_per_mol": {"ωB97M-V": 19.6, "PBE0-D3(BJ)": 16.9, "r²SCAN-D4": 14.4, "LC-ωPBE-D3(BJ)": 21.7, "ωB97M-V in C-PCM": 18.5}, "energy_without_thermal_terms_by_ωB97M-V_kJ_per_mol": -9.6}, "starts_in_the_search": 12215, "series": ["SiF with three bridges to a siloxane cage, in which what changes is the cage", "SiF–O at a corner of the cube Si₈O₁₂, whose other corners bear H with each etchant"], "structures_ang": {"the separate cluster": ["F 2.967 1.187 -2.805", "Si 1.857 0.744 -1.755", "O 2.421 1.048 -0.274", "Si 2.157 0.998 1.343", "O 1.902 -0.551 1.775", "Si 1.023 -1.920 1.645", "O -0.522 -1.598 2.054", "Si -1.900 -0.762 1.796", "O -1.592 0.832 1.956", "Si -0.767 2.156 1.484", "O 0.831 1.881 1.676", "O -1.067 2.435 -0.096", "Si -1.033 1.926 -1.643", "O -1.895 0.550 -1.776", "Si -2.157 -0.998 -1.330", "O -2.419 -1.051 0.277", "O -0.831 -1.882 -1.683", "Si 0.759 -2.168 -1.483", "O 1.067 -2.430 0.095", "O 1.586 -0.833 -1.956", "O 0.522 1.602 -2.049", "H 3.316 1.538 2.045", "H 1.571 -2.949 2.523", "H -2.918 -1.173 2.758", "H -1.174 3.310 2.280", "H -1.569 2.953 -2.529", "H -3.313 -1.531 -2.044", "H 1.178 -3.313 -2.282"], "the reactants' complex": ["F -3.214 -0.887 0.233", "Si -1.746 -0.655 -0.338", "O -1.706 -1.241 -1.839", "Si -0.863 -1.434 -3.232", "O 0.429 -2.377 -2.925", "Si 1.759 -2.687 -2.030", "O 2.843 -1.492 -2.263", "Si 3.200 0.098 -2.314", "O 2.126 0.854 -3.282", "Si 0.585 1.342 -3.492", "O -0.359 0.032 -3.730", "O 0.089 2.111 -2.141", "Si -0.352 2.122 -0.578", "O 0.949 1.807 0.362", "Si 2.269 0.861 0.596", "O 3.077 0.719 -0.810", "O 1.773 -0.611 1.083", "Si 0.834 -1.925 0.876", "O 1.338 -2.725 -0.455", "O -0.708 -1.433 0.617", "O -1.455 0.933 -0.333", "O -0.412 2.194 3.132", "O -0.265 -0.454 3.823", "O -3.047 1.859 2.420", "O -2.963 -0.721 3.375", "H -1.716 -2.051 -4.243", "H 2.334 -3.970 -2.423", "H 4.553 0.291 -2.826", "H 0.494 2.237 -4.641", "H -0.931 3.408 -0.210", "H 3.123 1.467 1.613", "H 0.896 -2.804 2.036", "H 0.183 2.340 2.380", "H -0.270 1.248 3.388", "H -1.224 -0.656 3.686", "H -0.114 -0.584 4.771", "H -2.096 2.061 2.608", "H -3.119 1.877 1.454", "H -3.213 -1.334 2.668", "H -3.082 0.181 2.985"], "saddle 1": ["F -3.120 -1.789 0.123", "Si -1.613 -1.230 0.191", "O -1.206 -0.179 -0.982", "Si -0.141 0.890 -1.579", "O 0.904 0.103 -2.559", "Si 1.849 -1.219 -2.716", "O 3.174 -1.034 -1.781", "Si 3.810 -0.677 -0.322", "O 3.131 0.698 0.235", "Si 1.794 1.413 0.845", "O 0.690 1.557 -0.346", "O 1.206 0.471 2.035", "Si 0.424 -0.865 2.544", "O 1.414 -2.151 2.358", "Si 2.413 -2.950 1.345", "O 3.485 -1.894 0.713", "O 1.542 -3.614 0.140", "Si 0.378 -3.400 -0.994", "O 1.022 -2.532 -2.224", "O -0.878 -2.622 -0.353", "O -0.918 -1.071 1.654", "O -2.799 0.504 0.980", "O -2.063 3.981 -0.226", "O -1.361 2.587 2.032", "O -3.819 1.997 -1.130", "H -0.826 1.928 -2.343", "H 2.251 -1.374 -4.112", "H 5.255 -0.500 -0.442", "H 2.138 2.732 1.368", "H 0.067 -0.732 3.955", "H 3.126 -3.993 2.080", "H -0.028 -4.710 -1.503", "H -3.240 0.985 0.244", "H -2.240 1.193 1.421", "H -1.368 4.138 -0.883", "H -2.664 3.321 -0.640", "H -1.542 3.164 1.250", "H -1.836 3.005 2.765", "H -4.755 2.252 -1.135", "H -3.655 1.615 -2.007"], "intermediate 1": ["F 1.655 2.194 -2.440", "Si 1.092 1.179 -1.301", "O 1.975 -0.104 -0.763", "Si 2.133 -1.320 0.291", "O 0.668 -2.043 0.477", "Si -0.838 -1.926 1.111", "O -0.739 -1.459 2.667", "Si -0.408 -0.360 3.826", "O 1.203 -0.111 3.867", "Si 2.528 0.269 2.988", "O 2.639 -0.772 1.738", "O 2.383 1.786 2.421", "Si 1.550 2.806 1.438", "O 0.033 2.947 2.047", "Si -1.397 2.266 2.415", "O -1.161 1.040 3.468", "O -2.082 1.671 1.059", "Si -1.858 0.719 -0.251", "O -1.679 -0.824 0.259", "O -0.529 1.182 -1.043", "O 1.521 2.246 -0.059", "O 0.083 -2.539 -2.414", "O -2.481 -1.675 -3.150", "O 0.757 0.050 -2.883", "O -1.482 0.665 -4.154", "H 3.086 -2.305 -0.214", "H -1.495 -3.227 1.020", "H -0.865 -0.852 5.123", "H 3.715 0.160 3.832", "H 2.193 4.120 1.501", "H -2.285 3.257 3.018", "H -3.036 0.816 -1.109", "H 0.451 -3.207 -3.013", "H 0.289 -2.850 -1.517", "H -1.647 -2.047 -2.789", "H -1.956 -0.145 -3.834", "H 0.574 -0.904 -2.683", "H -3.095 -1.642 -2.401", "H -0.029 0.350 -3.431", "H -1.466 0.588 -5.120"], "saddle 2": ["F 0.407 2.566 -1.341", "Si 0.282 1.501 -0.018", "O -1.350 1.328 -0.204", "Si -2.604 1.060 -1.179", "O -2.089 0.559 -2.649", "Si -1.224 -0.544 -3.481", "O -1.688 -2.042 -3.030", "Si -1.914 -3.240 -1.950", "O -2.915 -2.720 -0.772", "Si -3.239 -1.534 0.305", "O -3.499 -0.141 -0.508", "O -1.963 -1.347 1.295", "Si -0.389 -1.215 1.697", "O 0.460 -2.262 0.780", "Si 0.873 -3.082 -0.561", "O -0.479 -3.644 -1.287", "O 1.646 -2.078 -1.592", "Si 1.564 -0.505 -2.053", "O 0.360 -0.351 -3.149", "O 1.246 0.366 -0.734", "O 0.152 0.321 1.506", "O 3.245 0.026 4.117", "O 1.621 5.092 0.201", "O 1.105 1.401 3.442", "O 0.910 2.593 1.044", "H -3.448 2.242 -1.347", "H -1.451 -0.366 -4.913", "H -2.496 -4.406 -2.610", "H -4.431 -1.889 1.071", "H -0.221 -1.569 3.110", "H 1.742 -4.207 -0.222", "H 2.831 -0.129 -2.680", "H 3.774 -0.222 3.341", "H 3.867 0.488 4.703", "H 1.754 5.163 -0.758", "H 2.469 5.365 0.585", "H 0.620 0.814 2.513", "H 1.954 0.927 3.703", "H 1.360 2.212 2.957", "H 1.161 3.471 0.667"], "the products' complex": ["F -0.182 1.350 3.639", "Si -0.711 0.814 2.216", "O -0.659 2.067 1.198", "Si 0.284 3.103 0.353", "O 1.844 2.758 0.680", "Si 3.136 1.773 0.535", "O 3.441 1.520 -1.046", "Si 2.933 0.817 -2.430", "O 1.535 1.513 -2.897", "Si 0.001 1.950 -2.555", "O -0.008 2.903 -1.232", "O -0.876 0.619 -2.243", "Si -1.164 -0.987 -2.240", "O 0.236 -1.812 -2.096", "Si 1.751 -1.955 -1.524", "O 2.678 -0.769 -2.152", "O 1.736 -1.819 0.101", "Si 1.797 -0.926 1.457", "O 2.794 0.347 1.247", "O 0.295 -0.367 1.767", "O -2.095 -1.371 -0.962", "O -2.228 0.308 2.363", "O -3.811 0.312 0.099", "O -1.520 -3.331 0.874", "O -2.668 -2.147 3.017", "H -0.015 4.480 0.736", "H 4.298 2.383 1.173", "H 3.946 0.985 -3.468", "H -0.556 2.694 -3.683", "H -1.788 -1.372 -3.512", "H 2.298 -3.256 -1.900", "H 2.274 -1.750 2.566", "H -2.409 -0.648 2.668", "H -3.813 1.176 -0.341", "H -3.332 0.455 0.947", "H -2.773 -0.720 -0.605", "H -0.555 -3.401 0.933", "H -1.683 -2.638 0.191", "H -2.220 -2.408 3.837", "H -2.211 -2.648 2.289"], "saddle 3": ["F 1.070 1.765 -1.694", "Si -0.184 0.561 -1.224", "O -0.782 1.710 -0.183", "Si -0.675 2.524 1.199", "O 0.803 2.317 1.874", "Si 1.893 1.307 2.538", "O 1.166 0.412 3.693", "Si 0.057 -0.669 4.201", "O -1.437 -0.085 3.907", "Si -2.452 0.559 2.798", "O -1.802 1.951 2.245", "O -2.650 -0.486 1.572", "Si -2.068 -1.446 0.371", "O -0.983 -2.470 1.061", "Si 0.358 -2.785 1.919", "O 0.252 -2.067 3.385", "O 1.669 -2.194 1.145", "Si 2.191 -0.880 0.314", "O 2.490 0.320 1.388", "O 1.056 -0.430 -0.728", "O -1.416 -0.594 -0.813", "O 1.189 0.159 -4.703", "O 2.912 1.096 -3.288", "O -2.727 -1.017 -3.632", "O -0.624 0.550 -2.836", "H -0.911 3.955 1.005", "H 2.982 2.082 3.132", "H 0.218 -0.909 5.633", "H -3.737 0.840 3.435", "H -3.184 -2.253 -0.133", "H 0.512 -4.227 2.105", "H 3.440 -1.228 -0.364", "H 0.422 0.318 -4.066", "H 1.024 0.711 -5.486", "H 3.485 0.401 -2.917", "H 2.175 0.623 -4.035", "H -3.344 -1.200 -2.906", "H 2.287 1.394 -2.551", "H -3.270 -0.592 -4.314", "H -1.401 -0.023 -3.047"], "intermediate 2": ["F -1.557 -2.714 -1.386", "Si -0.636 -1.256 -1.282", "O 0.380 0.144 -1.289", "Si 1.149 1.336 -0.564", "O 1.601 0.942 0.968", "Si 1.176 0.673 2.512", "O 0.120 1.823 2.998", "Si -1.404 2.392 2.881", "O -1.571 3.198 1.474", "Si -1.318 3.204 -0.143", "O 0.186 2.667 -0.450", "O -2.411 2.227 -0.855", "Si -3.090 0.737 -0.888", "O -3.597 0.382 0.631", "Si -3.148 -0.109 2.116", "O -2.445 1.136 2.905", "O -2.073 -1.327 1.975", "Si -0.522 -1.804 1.798", "O 0.446 -0.785 2.639", "O -0.085 -1.733 0.239", "O -2.043 -0.376 -1.381", "O 2.723 -2.207 0.187", "O 3.952 -0.945 -1.819", "O 2.248 -0.714 -3.613", "O 0.178 -1.762 -2.682", "H 2.357 1.729 -1.295", "H 2.356 0.707 3.374", "H -1.684 3.289 4.000", "H -1.477 4.567 -0.647", "H -4.251 0.783 -1.777", "H -4.318 -0.564 2.864", "H -0.365 -3.154 2.338", "H 2.823 -3.168 0.100", "H 1.757 -2.050 0.154", "H 4.237 -0.078 -1.489", "H 3.508 -1.402 -1.048", "H 2.996 -0.801 -2.857", "H 2.541 -1.216 -4.393", "H 1.368 -1.158 -3.249", "H -0.107 -2.615 -3.042"], "saddle 4": ["F 1.841 2.374 -1.733", "Si 0.462 1.489 -1.405", "O 0.022 2.337 -0.080", "Si 0.493 3.089 1.273", "O 1.838 2.365 1.857", "Si 2.431 0.944 2.399", "O 1.425 0.355 3.542", "Si 0.022 -0.414 3.863", "O -1.225 0.598 3.579", "Si -1.873 1.770 2.646", "O -0.729 2.900 2.347", "O -2.358 1.128 1.230", "Si -2.255 -0.023 0.083", "O -1.715 -1.403 0.784", "Si -0.457 -2.249 1.375", "O -0.104 -1.703 2.871", "O 0.840 -2.036 0.396", "Si 1.952 -0.942 -0.121", "O 2.510 -0.116 1.168", "O 1.272 0.076 -1.175", "O -1.237 0.383 -1.133", "O -0.270 -3.560 -1.906", "O 0.255 -0.186 -4.815", "O -1.265 -1.290 -2.892", "O -0.192 1.849 -2.880", "H 0.759 4.513 1.076", "H 3.760 1.154 2.969", "H 0.003 -0.852 5.255", "H -3.004 2.381 3.341", "H -3.594 -0.279 -0.457", "H -0.784 -3.671 1.433", "H 3.044 -1.675 -0.759", "H 0.411 -3.333 -1.251", "H 0.166 -4.156 -2.535", "H 1.158 -0.538 -4.862", "H 0.332 0.649 -4.310", "H -0.865 -2.142 -2.556", "H -0.694 -0.976 -3.648", "H -1.242 -0.440 -1.992", "H -1.130 1.632 -2.979"]}, "run_times": ["search by a learned potential (OrbMol-v2) plus a model of solvation (40 atoms): 1,402 s on 32 vCPUs (AMD EPYC).", "convergence of saddles, with the descents to their ends, by B3LYP-D4 in C-PCM water, in PySCF, 6 runs (40 atoms): 1,958 to 9,624 s each on 32 vCPUs (AMD EPYC, Intel Xeon).", "relaxation of the lowest candidates by B3LYP-D4 in C-PCM water, in PySCF, 5 runs (31 to 40 atoms): 1,131 to 3,489 s each on 32 vCPUs (AMD EPYC, Intel Xeon).", "vibrations by B3LYP-D4 in C-PCM water, in PySCF, 28 runs (28 to 40 atoms): 860 to 3,724 s each on 32 vCPUs (AMD EPYC, Intel Xeon).", "def2-TZVPD single points in PySCF, in four functionals in SMD water, and in ωB97M-V also in C-PCM and a vacuum, 11 runs (40 atoms): 847 to 1,650 s each on 32 vCPUs (AMD EPYC, Intel Xeon).", "search by a learned potential (OrbMol-v2) plus a model of solvation, 4 runs (12 to 31 atoms): 147 to 826 s each on 16 vCPUs (AMD EPYC).", "relaxation of the lowest candidates by B3LYP-D4 in C-PCM water, in PySCF (28 atoms): 139 s on 16 vCPUs (AMD EPYC).", "relaxation of the lowest candidates by B3LYP-D4 in C-PCM water, in PySCF, 2 runs (3 to 12 atoms): 17 to 133 s each on 4 vCPUs (AMD EPYC).", "vibrations by B3LYP-D4 in C-PCM water, in PySCF, 2 runs (3 to 12 atoms): 7 to 235 s each on 4 vCPUs (AMD EPYC, Intel Xeon).", "search by a learned potential (OrbMol-v2) plus a model of solvation (3 atoms): 10 s on 4 vCPUs (AMD EPYC).", "def2-TZVPD single points in PySCF, in four functionals in SMD water, and in ωB97M-V also in C-PCM and a vacuum, 2 runs (28 to 31 atoms): 742 to 1,196 s each on 16 vCPUs (AMD EPYC).", "def2-TZVPD single points in PySCF, in four functionals in SMD water, and in ωB97M-V also in C-PCM and a vacuum, 2 runs (3 to 12 atoms): 18 to 81 s each on 4 vCPUs (AMD EPYC)."]}